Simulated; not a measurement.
{"formula": "Ca2MgTeO6", "space_group": "P2_1/c", "property": "electronic permittivity and Born charges", "method": {"name": "HSE06 perturbation theory, with the ions held, on the structure from r²SCAN", "program": "dft", "known_error": "In our tests of HSE06 on 19 crystals without moments, the electronic permittivity was typically 2% from the measured one, and at worst 35% too low."}, "notes": ["The indices and the reflectance, at normal incidence, hold well below the gap and above the vibrations, and the polarisability is by Clausius and Mossotti's relation. A single permittivity is a mean over directions, and the single index and the reflectance follow from the mean electronic permittivity. The principal indices are listed lowest first, and the birefringence is their spread.", "Tensors have x along a and y in the plane of a and b, and a Born tensor is that of the atom at its site's listed position, with a row for each direction of the field. An element's sites are numbered in the structure's order.", "The structure's stability wasn't tested in HSE06.", "The values leave out spin–orbit coupling.", "The remaining notes are on the crystal's structure and ground state.", "The gap in r²SCAN is typically 20 to 30% too narrow, by our tests."], "structure": {"cell": {"a": 5.431, "b": 5.558, "c": 9.436, "beta": 124.98}, "sites": [["Ca", "4e", 0.2371, 0.0487, 0.7487], ["Mg", "2a", 0, 0, 0], ["Te", "2d", 0.5, 0, 0.5], ["O", "4e", 0.171, 0.1962, 0.4562], ["O", "4e", 0.259, 0.7169, 0.4514], ["O", "4e", 0.3485, 0.0285, 0.26]], "relaxed_in": "r²SCAN", "starting_structure": "a calculated one from the Alexandria database"}, "values": {"electronic_permittivity": 3.32, "refractive_index": 1.82, "principal_refractive_indices": [1.816, 1.823, 1.829], "birefringence": 0.013, "reflectance_below_the_gap": 0.085, "electronic_polarisability_Å3_per_formula_unit": 12.2, "electronic_permittivity_tensor": [[3.34, 0, 0.02], [0, 3.32, 0], [0.02, 0, 3.31]], "born_charges_e": [{"site": "Ca", "mean": 2.42, "tensor": [[2.46, 0.09, 0.08], [0.11, 2.42, 0.05], [-0.04, 0.12, 2.39]]}, {"site": "Mg", "mean": 2.4, "tensor": [[2.37, 0.16, -0.24], [-0.14, 2.43, 0.02], [0.2, 0.09, 2.39]]}, {"site": "Te", "mean": 4.71, "tensor": [[4.73, 0.06, 0.08], [0.07, 4.7, -0.06], [0.03, 0.01, 4.7]]}, {"site": "O1", "mean": -1.99, "tensor": [[-2.22, 0.36, -0.05], [0.36, -2.02, 0.05], [-0.1, 0.02, -1.73]]}, {"site": "O2", "mean": -1.99, "tensor": [[-1.96, -0.37, -0.13], [-0.39, -2.29, -0.19], [-0.15, -0.16, -1.72]]}, {"site": "O3", "mean": -1.99, "tensor": [[-1.83, 0.08, 0.18], [0.09, -1.67, 0.1], [0.16, 0.07, -2.48]]}]}, "ground_state": {"method": "r²SCAN", "program": "dft", "energy_above_hull_meV_per_atom": 0, "magnetic_order": "none"}, "run_times": {"this_property": ["HSE06 single point (20 atoms, 12 k-points): 7 s on 16 vCPUs (AMD EPYC).", "HSE06 DFPT permittivity and Born charges with their ground state (20 atoms, 12 k-points, further k-points of its own for the field's response): 54 s on 16 vCPUs (AMD EPYC).", "Together these used 16 vCPU-minutes."]}}